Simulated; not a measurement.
{"formula": "LiBa4W2N7", "space_group": "P2/c", "property": "Bader charges", "method": {"name": "r²SCAN, with Bader's analysis of the density", "program": "our DFT code", "known_error": "In our tests on over 100 crystals, our DFT code's and VASP's mean charges of an element differed by 0.01 e in the median, and by about 0.3 e at most, in perchlorates, where our DFT code's match a calculation with all the electrons."}, "notes": ["Sites are numbered by element in the order of the structure's list, and are given only where an element's atoms differ by 0.05 e or more.", "A Bader charge is not an oxidation state: in a salt it's usually smaller, and in an alloy it also counts how the atoms share the space.", "Our own script averages the atoms' charges, and gives any maximum of the density on a bond between two like atoms of a non-metal or metalloid to those atoms.", "The values leave out spin–orbit coupling.", "The remaining notes are on the crystal's structure and ground state.", "The gap in r²SCAN is typically 20 to 30% too narrow, by our tests."], "structure": {"cell": {"a": 10.42, "b": 6.48, "c": 17.314, "beta": 117.3}, "sites": [["Li", "4g", 0.1339, 0.0396, 0.2611], ["Ba", "2e", 0, 0.5124, 0.25], ["Ba", "2f", 0.5, 0.8068, 0.25], ["Ba", "4g", 0.1958, 0.3541, 0.1206], ["Ba", "4g", 0.243, 0.2222, 0.4839], ["Ba", "4g", 0.3469, 0.2705, 0.9253], ["W", "4g", 0.0188, 0.1685, 0.5977], ["W", "4g", 0.4523, 0.2727, 0.3455], ["N", "2a", 0, 0, 0], ["N", "2f", 0.5, 0.2601, 0.25], ["N", "4g", 0.0675, 0.0257, 0.8472], ["N", "4g", 0.0755, 0.4205, 0.9347], ["N", "4g", 0.2084, 0.2215, 0.6745], ["N", "4g", 0.2556, 0.3144, 0.3066], ["N", "4g", 0.4447, 0.4881, 0.0832], ["N", "4g", 0.4811, 0.033, 0.091]], "relaxed_in": "r²SCAN", "starting_structure": "a measured one from the Crystallography Open Database"}, "values": {"mean_charges_e": {"Li": 0.88, "Ba": 1.46, "W": 2.3, "N": -1.61}, "charges_of_unlike_sites_e": {"Ba1": 1.44, "Ba2": 1.5, "Ba3": 1.45, "Ba4": 1.47, "Ba5": 1.44, "N1": -1.66, "N2": -1.63, "N3": -1.65, "N4": -1.6, "N5": -1.59, "N6": -1.66, "N7": -1.58, "N8": -1.58}, "mean_basin_volumes_Å3": {"Li": 3.4, "Ba": 25.4, "W": 12.6, "N": 18.5}}, "ground_state": {"method": "r²SCAN", "program": "our DFT code", "energy_above_hull_meV_per_atom": 0, "magnetic_order": "none"}, "run_times": {"this_property": ["Our DFT code, r²SCAN single point with Bader charges (56 atoms, 36 k-points): 37 s on 16 vCPUs (AMD EPYC)."]}}